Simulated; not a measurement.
{"series": "Fluorite oxides with 4 Gd on cation sites and 4 Ta on cation sites, in a cell of 32 formula units, stress-free", "what_changes": "the host", "about": "These values are gathered from the members' own records, and the series may have further members that aren't given here. A pair of members is compared in the methods that have both. The methods disagree on it if two put it in opposite orders, each by more than any stated margin, and it's otherwise too close to tell if one is within that margin. Signs are counted likewise. A percentage is null where the mean size is within the margin. Agreement between methods doesn't show that they're right.", "quantities": [{"quantity": "the monoclinic (P2₁/c) phase's energy over the polar phase's, in meV per formula unit"}, {"quantity": "the tetragonal (P4₂/nmc) phase's energy over the polar phase's, in meV per formula unit"}, {"quantity": "the polar phase's gap, in eV", "methods_and_checks": ["DFT, from structures that the learned potential PET-MAD proposed. Each semilocal functional has its own relaxations, and any other method is a single point on those of r²SCAN+rVV10. The gap counts a defect's level. The nearest checks against measurements follow. The HSE06 gap, against a film of Hf0.5Zr0.5O2: 6% too high on 1 value (mark 10%). This met our marks."], "members": [{"member": "Hf0.5Zr0.5O2", "r²SCAN+rVV10": 4.07, "r²SCAN": 4.09, "PBEsol": 3.57, "LDA": 3.56, "HSE06": 5.19}, {"member": "HfO2", "r²SCAN+rVV10": 4.09, "r²SCAN": 4.12, "PBEsol": 3.6, "LDA": 3.58, "HSE06": 5.22}, {"member": "ZrO2", "r²SCAN+rVV10": 4.07, "r²SCAN": 4.1, "PBEsol": 3.57, "LDA": 3.56, "HSE06": 5.19}], "agreement": {"margin": 0.03, "all methods": {"on_each_member's_sign": {"agree": 3, "disagree": 0}, "on_each_pair's_order": {"agree": 0, "disagree": 0, "too_close_to_tell": 3}}, "r²SCAN against r²SCAN+rVV10": {"on_each_member's_sign": {"agree": 3, "disagree": 0}, "on_each_pair's_order": {"agree": 0, "disagree": 0, "too_close_to_tell": 3}, "mean_difference": 0.0267, "mean_absolute_difference_as_percent_of_the_mean_size": 0.7, "mean_absolute_difference_in_changes_between_members_as_percent_of_their_mean_size": null}, "PBEsol against r²SCAN+rVV10": {"on_each_member's_sign": {"agree": 3, "disagree": 0}, "on_each_pair's_order": {"agree": 0, "disagree": 0, "too_close_to_tell": 3}, "mean_difference": -0.497, "mean_absolute_difference_as_percent_of_the_mean_size": 12.2, "mean_absolute_difference_in_changes_between_members_as_percent_of_their_mean_size": null}, "LDA against r²SCAN+rVV10": {"on_each_member's_sign": {"agree": 3, "disagree": 0}, "on_each_pair's_order": {"agree": 0, "disagree": 0, "too_close_to_tell": 3}, "mean_difference": -0.51, "mean_absolute_difference_as_percent_of_the_mean_size": 12.5, "mean_absolute_difference_in_changes_between_members_as_percent_of_their_mean_size": null}, "HSE06 against r²SCAN+rVV10": {"on_each_member's_sign": {"agree": 3, "disagree": 0}, "on_each_pair's_order": {"agree": 0, "disagree": 0, "too_close_to_tell": 3}, "mean_difference": 1.12, "mean_absolute_difference_as_percent_of_the_mean_size": 27.6, "mean_absolute_difference_in_changes_between_members_as_percent_of_their_mean_size": null}}}, {"quantity": "the barrier to uniform reversal by the tetragonal structure, in meV per formula unit"}, {"quantity": "the barrier to uniform reversal across the cation planes, in meV per formula unit"}, {"quantity": "the barrier on the lowest free path found, in meV per formula unit"}, {"quantity": "the polarisation that reverses by the tetragonal structure, in μC/cm²", "methods_and_checks": ["DFT, from structures that the learned potential PET-MAD proposed. Each semilocal functional has its own relaxations, and any other method is a single point on those of r²SCAN+rVV10. The nearest checks against measurements follow, for r²SCAN+rVV10. The polarisation by the tetragonal route, against spontaneous ones inferred from Y-doped HfO2 films: 12% off on 3 values (mark 20%). This met our marks. That polarisation, against √3 times the remanent one of (111) HfO2 films with Ce, Y or Zr: 2.1 times as large on 5 values (mark 20%); the changes are 46% off; 2 of 2 go the right way. This missed our marks. A remanent value counts only the part of a film that is polar and switches."], "members": [{"member": "Hf0.5Zr0.5O2", "r²SCAN+rVV10": 52.5, "r²SCAN": 49.7, "PBEsol": 52.9, "LDA": 55.4}, {"member": "HfO2", "r²SCAN+rVV10": 53.1, "r²SCAN": 50.6, "PBEsol": 53.3, "LDA": 55.8}, {"member": "ZrO2", "r²SCAN+rVV10": 52.0, "r²SCAN": 48.9, "PBEsol": 52.7, "LDA": 55.0}], "agreement": {"margin": 0.3, "all methods": {"on_each_member's_sign": {"agree": 3, "disagree": 0}, "on_each_pair's_order": {"agree": 2, "disagree": 0, "too_close_to_tell": 1}}, "r²SCAN against r²SCAN+rVV10": {"on_each_member's_sign": {"agree": 3, "disagree": 0}, "on_each_pair's_order": {"agree": 3, "disagree": 0}, "mean_difference": -2.8, "mean_absolute_difference_as_percent_of_the_mean_size": 5.3, "mean_absolute_difference_in_changes_between_members_as_percent_of_their_mean_size": 54.5}, "PBEsol against r²SCAN+rVV10": {"on_each_member's_sign": {"agree": 3, "disagree": 0}, "on_each_pair's_order": {"agree": 2, "disagree": 0, "too_close_to_tell": 1}, "mean_difference": 0.433, "mean_absolute_difference_as_percent_of_the_mean_size": 0.8, "mean_absolute_difference_in_changes_between_members_as_percent_of_their_mean_size": 45.5}, "LDA against r²SCAN+rVV10": {"on_each_member's_sign": {"agree": 3, "disagree": 0}, "on_each_pair's_order": {"agree": 3, "disagree": 0}, "mean_difference": 2.87, "mean_absolute_difference_as_percent_of_the_mean_size": 5.5, "mean_absolute_difference_in_changes_between_members_as_percent_of_their_mean_size": 27.3}}}, {"quantity": "the polarisation that reverses across the cation planes, in μC/cm²", "methods_and_checks": ["DFT, from structures that the learned potential PET-MAD proposed. Each semilocal functional has its own relaxations, and any other method is a single point on those of r²SCAN+rVV10. The nearest checks against measurements follow, for r²SCAN+rVV10. The polarisation by the tetragonal route, against spontaneous ones inferred from Y-doped HfO2 films: 12% off on 3 values (mark 20%). This met our marks. That polarisation, against √3 times the remanent one of (111) HfO2 films with Ce, Y or Zr: 2.1 times as large on 5 values (mark 20%); the changes are 46% off; 2 of 2 go the right way. This missed our marks. A remanent value counts only the part of a film that is polar and switches."], "members": [{"member": "Hf0.5Zr0.5O2", "r²SCAN+rVV10": 66.9, "r²SCAN": 68.9, "PBEsol": 66.9, "LDA": 66.5}, {"member": "HfO2", "r²SCAN+rVV10": 67.5, "r²SCAN": 69.2, "PBEsol": 67.4, "LDA": 67.0}, {"member": "ZrO2", "r²SCAN+rVV10": 66.8, "r²SCAN": 69.1, "PBEsol": 66.7, "LDA": 66.3}], "agreement": {"margin": 0.3, "all methods": {"on_each_member's_sign": {"agree": 3, "disagree": 0}, "on_each_pair's_order": {"agree": 0, "disagree": 0, "too_close_to_tell": 3}}, "r²SCAN against r²SCAN+rVV10": {"on_each_member's_sign": {"agree": 3, "disagree": 0}, "on_each_pair's_order": {"agree": 0, "disagree": 0, "too_close_to_tell": 3}, "mean_difference": 2.0, "mean_absolute_difference_as_percent_of_the_mean_size": 3.0, "mean_absolute_difference_in_changes_between_members_as_percent_of_their_mean_size": 85.7}, "PBEsol against r²SCAN+rVV10": {"on_each_member's_sign": {"agree": 3, "disagree": 0}, "on_each_pair's_order": {"agree": 2, "disagree": 0, "too_close_to_tell": 1}, "mean_difference": -0.0667, "mean_absolute_difference_as_percent_of_the_mean_size": 0.1, "mean_absolute_difference_in_changes_between_members_as_percent_of_their_mean_size": 14.3}, "LDA against r²SCAN+rVV10": {"on_each_member's_sign": {"agree": 3, "disagree": 0}, "on_each_pair's_order": {"agree": 2, "disagree": 0, "too_close_to_tell": 1}, "mean_difference": -0.467, "mean_absolute_difference_as_percent_of_the_mean_size": 0.7, "mean_absolute_difference_in_changes_between_members_as_percent_of_their_mean_size": 14.3}}}]}